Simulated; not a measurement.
{"formula": "TiSe5", "space_group": "Cmcm", "property": "Seebeck coefficient against doping and temperature", "of": {"carriers": "holes"}, "method": {"name": "Boltzmann equation at a constant relaxation time, on r²SCAN's bands with spin–orbit coupling and without rVV10", "program": "The DFT code and BoltzTraP2 26.3.1", "known_error": "In our tests on six undoped semimetals at 300 K, it had the wrong sign in four, and missed the measured coefficients by 9 to 177 μV/K. In later tests with the DFT code on ScAs and WSi₂, whose bands overlap by over 1 eV, it had the right signs, and missed their small coefficients by up to 7 μV/K. In our tests on 18 doped crystals with gaps under 1 eV in r²SCAN, it missed 76 measured coefficients by 24 μV/K in the median, and nine in ten by under 100. Our checks add no k-points between the lines that a note describes, so a value can occasionally be off by several times what they show, above all where many bands cross near an edge, as in a supercell."}, "notes": ["Each mass is that of one parabolic band with as many holes and the same conductivity or Seebeck coefficient. Those are of the holes alone, and count the undoped crystal's own among them.", "While one sign of carrier conducts, the coefficient depends on how the relaxation time changes with energy, and not on its length. The second set of values has scattering in proportion to the density of states, which in doped crystals missed measurements by more, nearly always falling short, and sometimes had the wrong sign.", "Doping only moves the Fermi level in the static crystal's bands, which is crude at 10²¹ per cm³. Phonon drag and polarons are left out, and whether the crystal can be so doped or so heated isn't calculated."], "caution": "Some of these results are doubtful; see the notes after them.", "structure": {"cell": {"a": 3.565, "b": 13.451, "c": 12.183}, "sites": [["Ti", "4c", 0, 0.1819, 0.25], ["Se", "4c", 0, 0.8249, 0.25], ["Se", "8f", 0, 0.284, 0.0634], ["Se", "8f", 0, 0.4314, 0.6543]], "relaxed_in": "r²SCAN+rVV10", "starting_structure": "a calculated one, made by putting other elements into a structure from the Materials Project or the Crystallography Open Database and relaxing it with the learned potential PET-OMat"}, "values": {"net_doping_per_cm3": [1e+18, 1e+19, 1e+20, 1e+21], "seebeck_coefficient_microvolt_per_K": {"300 K": [45, 173, 43, null], "600 K": [-5, 39, 84, null], "900 K": [0, 14, 86, null]}, "seebeck_coefficient_with_scattering_by_density_of_states_microvolt_per_K": {"300 K": [128, null, 30, null], "600 K": [105, 110, 57, null], "900 K": [95, 95, 70, null]}, "seebeck_coefficient_by_axis_microvolt_per_K": {"a": {"300 K": [-25, 168, 44, null], "600 K": [-48, 1, 86, null], "900 K": [-22, -7, 83, null]}, "b": {"300 K": [99, 134, 21, null], "600 K": [-88, -37, 56, null], "900 K": [-172, -155, 4, null]}, "c": {"300 K": [175, 178, 42, null], "600 K": [80, 107, 81, null], "900 K": [43, 54, 92, null]}}, "conductivity_over_relaxation_time_1e18_per_ohm_m_s": {"300 K": [1.2, 3.3, 20, null], "600 K": [6.9, 7.3, 19, null], "900 K": [14, 14, 21, null]}, "conductivity_over_relaxation_time_by_axis_1e18_per_ohm_m_s": {"a": {"300 K": [2.4, 5.6, 35, null], "600 K": [14, 14, 34, null], "900 K": [27, 28, 37, null]}, "b": {"300 K": [0.02, 0.053, 0.17, null], "600 K": [0.088, 0.089, 0.16, null], "900 K": [0.2, 0.19, 0.19, null]}, "c": {"300 K": [1.3, 4.2, 26, null], "600 K": [6.9, 7.9, 24, null], "900 K": [15, 16, 24, null]}}, "undoped_seebeck_coefficient_microvolt_per_K": {"300 K": -26, "600 K": -11, "900 K": -1}, "undoped_seebeck_coefficient_with_scattering_by_density_of_states_microvolt_per_K": {"300 K": 99, "600 K": 104, "900 K": 95}, "undoped_seebeck_coefficient_by_axis_microvolt_per_K": {"a": {"300 K": -100, "600 K": -54, "900 K": -24}, "b": {"300 K": 52, "600 K": -94, "900 K": -174}, "c": {"300 K": 135, "600 K": 77, "900 K": 42}}, "undoped_conductivity_over_relaxation_time_1e18_per_ohm_m_s": {"300 K": 1.2, "600 K": 6.9, "900 K": 14}, "undoped_conductivity_over_relaxation_time_by_axis_1e18_per_ohm_m_s": {"a": {"300 K": 2.4, "600 K": 14, "900 K": 27}, "b": {"300 K": 0.018, "600 K": 0.088, "900 K": 0.2}, "c": {"300 K": 1.1, "600 K": 6.8, "900 K": 15}}, "undoped_carriers_of_each_sign_per_cm3": {"300 K": 1.9e+18, "600 K": 1.7e+19, "900 K": 4.8e+19}, "fermi_level_below_the_valence_band_top_eV": {"300 K": [-0.02, 0.03, 0.16, null], "600 K": [0.0, 0.02, 0.15, null], "900 K": [0.04, 0.05, 0.14, null]}, "conductivity_mass_in_electron_masses": {"300 K": [0.086, 0.09, 0.14, null], "600 K": [0.12, 0.12, 0.15, null], "900 K": [0.15, 0.15, 0.17, null]}, "seebeck_mass_in_electron_masses": {"300 K": [0.42, 0.42, 0.31, null], "600 K": [0.38, 0.37, 0.34, null], "900 K": [0.37, 0.37, 0.37, null]}, "highest_power_factor_over_relaxation_time_1e10_W_per_m_K2_s": {"300 K": 11, "600 K": 16, "900 K": 34}, "doping_at_that_power_factor_per_cm3": {"300 K": 2e+19, "600 K": 6e+20, "900 K": 7e+20}, "seebeck_coefficient_at_that_power_factor_microvolt_per_K": {"300 K": 140, "600 K": 47, "900 K": 67}, "with_a_coefficient_of_at_least_100_microvolt_per_K": {"highest_power_factor_over_relaxation_time_1e10_W_per_m_K2_s": {"600 K": 13}, "doping_at_that_power_factor_per_cm3": {"600 K": 6e+19}, "seebeck_coefficient_at_that_power_factor_microvolt_per_K": {"600 K": 100}}, "gap_of_these_bands_eV": 0.08}, "ground_state": {"method": "r²SCAN+rVV10", "program": "dft", "energy_above_hull_meV_per_atom": 4, "magnetic_order": "none"}, "notes_on_the_results": {"notes": ["The undoped crystal's own electrons and holes change the coefficient by 10 μV/K or more up to 10¹⁹ per cm³ at 300 K, up to 10¹⁹ at 600 K and up to 10²⁰ at 900 K, and the second set's often at heavier doping and lower temperature too. Those values, of which some even have their sign reversed, hang on the gap, and on giving electrons and holes the same relaxation time. r²SCAN usually makes a gap too narrow.", "The bands have a gap of 0.08 eV, against a gap or overlap of under 0.05 eV without spin–orbit coupling. A narrow gap or an overlap can change much with the method, and these results with it.", "The sums count the calculated bands' states within 1.2 eV of the band edges, with BoltzTraP2's limit on the Fermi function's argument (fd._FD_XMAX) set to 60. For the second set, our script finds the mean squared velocity at each energy in bins of 0.005 meV, on up to eight randomly shifted k-meshes.", "BoltzTraP2 interpolated the bands from 2,199 k-points that symmetry leaves distinct, and misses further points near the edges by about 1 meV. The crystal's lattice planes lie up to 12.2 Å apart, so each k-point near a band edge was put on a line of 12 across the zone, at right angles to those planes. As a check, the sums were repeated with lines of half as many, and with a Fourier series that is smoother from one line to the next, and on a coarser mesh of the interpolated bands, each time with other random shifts. That changes the given tables of Seebeck coefficients and conductivities by 5% or less, with a coefficient's size taken as at least 86 μV/K and at most 500. Any that it changes by over 5%, or doesn't give, is null, as is an axis's coefficient wherever its conductivity is. So is any mass or power factor that rests on one, or itself changes by over 10%, or whose best doping isn't settled.", "If the real crystal has a gap, even HSE06 may leave it too narrow or closed, since the structure was relaxed without one, which can move the bonds that set it.", "The undoped values hang on the gap, and the coefficient above all on the assumption that electrons and holes have the same relaxation time. At 300, 600 and 900 K the two sets disagree even in its sign, so the bands alone don't settle it.", "A Seebeck coefficient is also null where the Fermi level would lie over 0.5 eV beyond the gap, which wasn't calculated.", "The values without an axis are for grains of all orientations side by side. It can conduct under 5% as well along b as it does at best, so the coefficient there is of little use, and a few carriers of the other sign can set it.", "The highest power factor is sought among the dopings of 10¹⁷ to 10²¹ per cm³ that give the coefficient the carriers' own sign, and leave the Fermi level within 0.5 eV of the gap. At 600 and 900 K it is still rising at one of those limits. At 600 and 900 K its coefficient is under 100 μV/K in size, so the carriers' own conduction of heat would leave a poor thermoelectric.", "The remaining notes are on the crystal's structure and ground state.", "The ground state's bands, in r²SCAN+rVV10, touch or overlap only slightly, and that functional can close a real gap."]}, "run_times": {"this_property": ["r²SCAN single point, 2 runs (12 atoms): 11 s (40 k-points) and 23 s (225 k-points) on 4 vCPUs (AMD EPYC).", "r²SCAN single point with band energies, 3 runs (12 atoms, 80 k-points): from 13 s (bands at 74 k-points) to 33 s (bands at 501 k-points) on 16 vCPUs (AMD EPYC), summing to 64 s.", "r²SCAN single point with band energies, 2 runs (12 atoms, 80 k-points): 19 s (bands at 36 k-points) and 24 s (bands at 44 k-points) on 4 vCPUs (AMD EPYC).", "r²SCAN+SOC single point with band energies, 14 runs (12 atoms, 80 k-points): from 38 s (bands at 48 k-points) to 3.6 min (bands at 203 k-points) on 16 vCPUs, summing to 29 min.", "BoltzTraP2, band interpolation and Boltzmann transport, 2 runs (12 atoms, 9 bands, 2,199 irreducible k-points): 2.1 to 3.4 min each on 16 vCPUs (AMD EPYC).", "BoltzTraP2, band interpolation and Boltzmann transport, 2 runs (12 atoms, 9 bands): 48 s (2,199 irreducible k-points) and 1.7 min (1,920 irreducible k-points) on 4 vCPUs.", "Together these used 9.8 vCPU-hours."]}}